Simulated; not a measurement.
{"formula": "KCuPuS3", "space_group": "Cmcm", "property": "refractive index and optical absorption", "method": {"name": "r²SCAN by independent particles, moved to HSE06's gap, without excitons, local fields, phonons or spin–orbit coupling", "program": "dft", "known_error": "We have no test on magnets, and in our tests on 54 other crystals with direct gaps over 1.2 eV, it missed the refractive index measured below the gap by 3% on average."}, "notes": ["Spin–orbit coupling, which is left out, splits a partly filled f shell, and may change the gap and this spectrum markedly.", "The onsets share the error of HSE06's gap. We have no test on such magnets, and in our tests on four magnetic dioxides of actinides HSE06 missed the measured gap by 0.3 eV on average.", "Coordinates of k are in the reciprocal axes of the conventional cell.", "The remaining notes are on the crystal's structure and ground state.", "A partly filled 5f shell has several states in r²SCAN, and a calculation can end in one that is up to 0.1 eV per atom above the lowest, with another gap and another ranking of the magnetic orders.", "r²SCAN puts the filled 5f levels of plutonium too high and the empty ones too low, so the real gap may be much wider than r²SCAN's.", "r²SCAN can choose the wrong magnetic order, or give one to a crystal that really has none."], "caution": "Some of these results are doubtful; see the notes after them.", "values": {"refractive_index_at_long_wavelengths": 2.63, "electronic_permittivity": 7.0, "refractive_index_at_589_nm": 3.29, "refractive_index_at_589_nm_by_polarisation": {"along a": 3.76, "along b": 2.39, "along c": 3.71}, "birefringence_at_long_wavelengths": 0.702, "birefringence_at_589_nm": 1.369, "abbe_number": null, "onset_of_direct_absorption_at_1_per_μm_eV": 1.67, "onset_above_band_gap_eV": 0.37, "onset_of_direct_absorption_at_10_per_μm_eV": 1.78, "direct_absorption_at_589_nm_per_μm": 21, "efficiency_of_an_ideal_solar_cell_0.5_μm_thick_by_direct_absorption_percent": 21.7}, "structure": {"cell": {"a": 3.994, "b": 13.852, "c": 10.314}, "sites": [["K", "4c", 0, 0.257, 0.25], ["Cu", "4c", 0, 0.5342, 0.25], ["Pu", "4a", 0, 0, 0], ["S", "4c", 0, 0.9394, 0.25], ["S", "8f", 0, 0.3775, 0.5632]], "relaxed_in": "r²SCAN", "starting_structure": "a calculated one from the Alexandria database"}, "ground_state": {"method": "r²SCAN", "program": "dft", "energy_above_hull_meV_per_atom": 0, "magnetic_order": "ferromagnetic", "kind_of_order_is_decided_in_this_method": false}, "notes_on_the_results": {"notes": ["Every transition is moved up by 1.02 eV, which makes the least direct gap 1.52 eV, as in HSE06. The band gap in HSE06 is 1.30 eV, and without phonons nothing is absorbed between the two.", "The transition across r²SCAN's least direct gap, at a point near k = (0.22, 0, 0), is forbidden or nearly so: its Kane energy 2|p|²/m is under 0.01 eV. No transition at that point up to 3.0 eV higher has a mean Kane energy of 1 eV.", "Some polarisation reaches 1 per μm at 1.65 eV, and at 1.89 eV all of them do, a spread of 0.24 eV. By axis, it is first reached at 1.65 eV along a, 1.89 eV along b and 1.69 eV along c.", "Up to 9 eV, the mean ε₂, smoothed by 0.1 eV, has peaks of 8.0 at 2.2 eV and 5.0 at 5.9 eV.", "Light of 589 nm lies above the direct gap, so the index there is the real part of a complex one, which we haven't tested and which can change fast with the wavelength. The mean index doesn't rise from 656 nm to 486, where it is 3.38 and 1.88, so it has no Abbe number.", "The mean indices, the absorption, its onsets and the efficiency are from n and k averaged over the three principal polarisations, whose permittivities are the eigenvalues of the complex tensor. The electronic permittivity is the mean of those eigenvalues in the static limit, and so needn't be the mean index squared. At 589 nm the three polarisations have indices of 2.39, 3.71 and 3.76, and coefficients 4πk/λ of 2.2, 41 and 21 per μm. Where the polarisations differ much, a real film or powder can be far from their mean, depending on its grains' size and orientation.", "Sunlight (AM1.5G) offers 35.9 mA/cm² above the band gap of 1.30 eV, of which a film 500 nm thick on a mirror, with no reflection at its front, absorbs 23.8 by direct transitions. With only the radiative loss of a perfect absorber with that gap, a film's efficiency would be 21.7%. That is as uncertain as the absorption near the edge.", "The shift exceeds the gap that it corrects, so the strength of the absorption near the edge is uncertain. Where that absorption is strong, the index is uncertain too, even at long wavelengths. In a magnet one shift for all transitions is crude, and those within an ion's own shell, which colour many such crystals, are missing. With Pu, spin–orbit coupling could lower the edge by anything from almost nothing to about 1.2 eV, and no value from this spectrum is corrected for that. If p, d or f levels of Pu form a band edge, spin–orbit coupling mixes them, which can brighten a weak or forbidden transition, though not one that parity forbids, and can shrink the spread between polarisations. r²SCAN misplaces the f levels of Pu, so the transitions from or to them are unreliable.", "The remaining notes are on the crystal's structure and ground state.", "The ground state's moments on plutonium are the spins alone, without the orbital moments that spin–orbit coupling brings. The real moments on plutonium, and their order, may be quite different, or they may vanish.", "The magnetic order is undecided, since the lowest states are too close to rank with confidence."]}, "run_times": {"this_property": ["HSE06 single point with band energies, 2 runs (12 atoms, 24 k-points, bands at 4 k-points, spin-polarised): 3.9 to 24 min each on 16 vCPUs (Intel Xeon).", "PBEsol+U single point, 3 runs (12 atoms, 12 k-points, spin-polarised): 22 s to 2.3 min each on 4 vCPUs (Intel Xeon), summing to 3.2 min.", "PBEsol+U search for the lowest filling of the orbitals (12 atoms, 12 k-points, spin-polarised, light settings): 4.4 min on 4 vCPUs (Intel Xeon).", "r²SCAN single point with independent-particle optics, 2 runs (12 atoms, 144 k-points, spin-polarised): 55 s (1 k-point for the optics, 40 empty bands) and 5.2 min (77 empty bands, k·p interpolation between the k-points) on 16 vCPUs (Intel Xeon).", "Together these used 9.7 vCPU-hours."]}}